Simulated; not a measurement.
{"formula": "Ni3Zn2Ga", "space_group": "P-3m1", "property": "optical response and colour of a metal", "method": {"name": "r²SCAN", "program": "dft", "known_error": "In our tests on 21 metals, its reflectance near 633 nm missed the measured one by 4 percentage points in the median, but by 19 to 28 in copper, TiN and AuAl₂, and in an earlier test by 38 in VN."}, "notes": ["The spectrum is that of independent particles, without local fields or spin–orbit coupling. The free electrons' damping isn't calculated, but taken as 0.1 eV. The transitions between bands are smeared by 0.1 eV, and their lifetimes, which would smooth peaks and dips, are left out.", "A reflectance is a flat surface's at normal incidence, and the colour is that of its mirror reflection in daylight. They and ε are means over polarisations. The film is free-standing and has that mean ε, and the sunlight is AM1.5G. The sphere is far smaller than the wavelength, and a value for a range is a mean over photon energy. The dip is the lowest clear local minimum from 390 to 750 nm, and its place is only rough.", "The lowest plasmon is taken as the first energy at which ε₁ rises through zero with an ε₂ under 2, or under 5 if that zero is sharp. The strongest peak of energy loss can lie far higher. Over 8 eV ε₁ often grazes zero, so the plasmon can be many eV wide, and another zero could have counted. Its energy hasn't been tested against measurement."], "structure": {"cell": {"a": 4.041, "c": 4.955}, "sites": [["Ni", "1a", 0, 0, 0], ["Ni", "2d", "1/3", "2/3", 0.3411], ["Zn", "2d", "1/3", "2/3", 0.842], ["Ga", "1b", 0, 0, 0.5]], "relaxed_in": "r²SCAN", "starting_structure": "a calculated one from the Alexandria database"}, "values": {"unscreened_plasma_energy_of_free_electrons_eV": 6.6, "least_unscreened_plasma_energy_over_polarisations_eV": 6.51, "polarisation_of_plasmon_and_onset": "none, as they are those of the mean ε", "lowest_plasmon_eV": 14.32, "interband_onset_eV": null, "reflectance_percent": {"450 nm": 38, "550 nm": 52, "633 nm": 56, "650 nm": 57}, "permittivity_at_633_nm": {"ε1": -5.1, "ε2": 11}, "dip_in_reflectance": {"wavelength_nm": 400, "reflectance_percent": 24}, "interband_ε2": {"0.5 eV": 25, "0.75 eV": 9.8, "1 eV": 9.6, "1.25 eV": 12, "1.5 eV": 14, "2 eV": 11, "3 eV": 4.9, "5 eV": 7.4}, "plasmonic_quality_−ε1/ε2_at_633_nm": 0.45, "colour_CIELAB": {"L*": 77, "a*": -2, "b*": 16, "C*": 16}, "sunlight_absorbed_by_an_opaque_piece_percent": 37, "daylight_through_a_10_nm_film_percent": 40, "width_of_hyperbolic_range_eV": 0.0, "absorption_of_a_small_sphere_in_water_um2_per_um3": {"400 to 700 nm": 28, "700 to 1350 nm": 6.7}, "mean_interband_ε2_from_800_to_2500_nm": 12}, "ground_state": {"method": "r²SCAN", "program": "dft", "energy_above_hull_meV_per_atom": 5, "magnetic_order": "none"}, "notes_on_the_results": {"notes": ["The free electrons' plasma energy is 6.60 eV (6.7 across c and 6.5 along c). The mean ε₁ first rises through zero at 2.85 eV, but with an ε₂ of 5.7 that is too damped to count as a plasmon. The lowest zero that is sharp, or has little loss, is the plasmon at 14.32 eV.", "Up to 8 eV, the mean ε₂ of the transitions between bands has local peaks of 14 at 1.5 eV, 21 at 4.1 eV and 8.4 at 6.4 eV. It is already over 1 at 0.3 eV, the lowest energy that is looked at, so no onset is given. A clear window, in which it stays under 1 just above the plasmon, is looked for only where the plasmon lies under 5 eV.", "Between 0.5 and 5 eV, a small sphere of it in water absorbs with its most prominent peak at 2.77 eV, where its cross-section for each volume is 40 μm² per μm³ and ε is −0.76 + 6.2i. By 5 eV that cross-section has risen further, to 62. The sphere's plasmon needs ε₁ near −3.5 and a small ε₂.", "From 5.21 eV to 5.27 eV, ε₁ is negative for one polarisation and positive for another, and that is the widest of several such stretches. But to count as hyperbolic it has to be larger in size than ε₂ in both, and no such range is 0.05 eV wide. Within that stretch it comes nearest at 5.23 eV, where ε is −0.20 + 6.7i across c and 0.17 + 6.4i along c."]}, "run_times": {"this_property": ["r²SCAN single point with independent-particle optics (6 atoms, 972 k-points, 87 bands, k·p interpolation between the k-points): 35 s on 4 vCPUs (AMD EPYC)."]}}